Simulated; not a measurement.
{"formula": "Ti8WSn2", "space_group": "Immm", "property": "plasma frequency and Fermi velocity", "method": {"name": "r²SCAN", "program": "The DFT code and BoltzTraP2 26.3.1", "known_error": "In our tests on 28 metals, its plasma frequencies missed the measured ones by 13% in the median and were mostly too high, most of all in the magnets Fe and FeSn, at 1.7 and 2.6 times the measured."}, "notes": ["BoltzTraP2 interpolated the bands from 632 irreducible k-points. The sums over the Fermi surface are at 300 K, without spin–orbit coupling. The plasma frequency is Drude's, unscreened. All electrons are taken to have one mean free path λ, which isn't calculated. Correlations that make electrons heavier are left out.", "These are the figures of the magnetic order that is given, and can change much with that order.", "The remaining notes are on the crystal's structure and ground state.", "r²SCAN can give a metal moments that are too large, or that the real one lacks, and can choose the wrong order."], "values": {"plasma_frequency_eV": 1.9, "rms_fermi_velocity_1e5_m_per_s": 1.9, "resistivity_times_mean_free_path_1e-16_ohm_m2": 27.9, "lowest_plasma_frequency_eV": 1.2, "highest_plasma_frequency_eV": 2.43, "resistivity_times_mean_free_path_along_best_axis_1e-16_ohm_m2": 17.8, "resistivity_times_mean_free_path_along_worst_axis_1e-16_ohm_m2": 59.4}, "structure": {"cell": {"a": 4.716, "b": 6.309, "c": 13.418}, "sites": [["Ti", "4g", 0, 0.2565, 0], ["Ti", "4i", 0, 0, 0.1671], ["Ti", "8l", 0, 0.2328, 0.3645], ["W", "2b", 0, 0.5, 0.5], ["Sn", "4j", 0.5, 0, 0.3125]], "relaxed_in": "r²SCAN", "starting_structure": "a calculated one from the Alexandria database"}, "ground_state": {"method": "r²SCAN", "program": "dft", "energy_above_hull_meV_per_atom": 86, "magnetic_order": "antiferromagnetic"}, "notes_on_the_results": {"notes": ["The plasma frequency is 2.43 eV along a, 1.87 along b and 1.20 along c, with a root mean square of 1.90. On their own k-mesh, these sums have 0.70 states per eV and atom at the Fermi level.", "The resistivity times λ is 17.8 × 10⁻¹⁶ Ω m² along a, 28.9 along b and 59.4 along c, with a harmonic mean of 27.9."]}, "run_times": {"this_property": ["r²SCAN single point with band energies, 8 runs (22 atoms, 240 k-points, spin-polarised): from 85 s (bands at 249 k-points) to 4.4 min (bands at 320 k-points) on 16 vCPUs, summing to 20 min.", "BoltzTraP2, band interpolation and Boltzmann transport, 4 runs (22 atoms, 26 bands): from 4 s (46 irreducible k-points) to 9 s (632 irreducible k-points) on 4 vCPUs, summing to 23 s.", "Together these used 5.4 vCPU-hours."]}}